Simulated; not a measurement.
{"material": "amorphous Si₀.₆P₀.₄O₂.₂ on GaN", "family": "amorphous insulators on GaN and silicon carbide", "design": {"channel": "GaN", "host": "Si", "guest": "P", "share": 0.4, "nitrogen": 0}, "what": "one cell of amorphous Si₀.₆P₀.₄O₂.₂", "formula": "O77P14Si21", "method": "Quenched from the melt with the learned potential PET-MAD, which also gave the vibrations, and relaxed with its cell in r²SCAN (our DFT code). The gap with vibrations is from one snapshot, so its difference from the gap at rest is noisy. A gap is at Γ. It passes over one filled level for every 20 anions, and up to as many empty ones that are spread over fewer than ten atoms. The optical permittivity is from r²SCAN in VASP.", "check_against_measurements": {"summary": "Barriers for holes were compared with 18 photoemission values from three groups, mostly of simple oxides on GaN. A change of insulator within one group's values was 0.63 eV off, against 1.03 eV for predicting no change, but among the metal oxides alone it was hardly better than predicting no change. Barriers for electrons failed the same check (1.6 eV off, no better than no change), and oxynitrides, the interface's own dipole and the other properties are unchecked.", "properties": {"barrier for holes": {"bar": "missed, with an error in a change of 0.63 eV, where 0.5 was allowed and predicting no change gives 1.03", "least_change_taken_as_resolved": "0.65 eV"}}, "failed": {"barrier for electrons": "an error in a change of 1.63 eV, against a bar of 0.50 and 1.60 for predicting no change"}}, "known_limit": "Against 12 measured cases on GaN and SiC, ten of this method's conduction edges were within about 0.8 eV, as often high as low. MgO's was about 3 eV too low, and that of an oxide of Al and Ti 1.5 eV too high. So a change in the barrier for electrons between insulators was no better than predicting none.", "caveats": ["By our own rule, a cell is partly crystallised if its cations' strongest Bragg peak is over half a perfect crystal's. Glassy ones have 0.15 to 0.4 of it, and some lie between.", "The hybrid's gaps of these glasses can miss those of real films by about 2 eV either way. Silica's is 9.9 eV against a measured 8.9 (Afanas'ev and Stesmans, 2000), and MgO's barriers on GaN are 2.3 eV for holes and 0.1 for electrons, against a measured 1.2 and 2.8 (Supardan and colleagues, 2019)."], "quench_ps": 13.8, "partly_crystallised": false, "density_g_cm3": 2.232, "optical_permittivity_zz": 2.125, "gap_ev": {"r2scan": 5.728, "hse06": 6.836, "dielectric_dependent_pbe0": 9.905, "dielectric_dependent_pbe0_with_vibrations": 9.776}, "cations": {"P": {"anions_around": 4.0, "median_bond_angstrom": 1.568}, "Si": {"anions_around": 4.0, "median_bond_angstrom": 1.616}}, "largest_force_left_ev_angstrom": 0.054, "structure_from_learned_potential": {"lattice_angstrom": [[11.922, 0.0, 0.0], [0.0, 11.922, 0.0], [0.0, 0.0, 11.922]], "sites_fractional": [["O", 0.684, 0.2971, 0.4855], ["P", 0.7989, 0.0933, 0.1199], ["P", 0.6566, 0.3596, 0.8304], ["P", 0.7745, 0.5829, 0.519], ["Si", 0.582, 0.7513, 0.1169], ["O", 0.1855, 0.9689, 0.3879], ["O", 0.0801, 0.3772, 0.4775], ["O", 0.5643, 0.0344, 0.7817], ["Si", 0.9661, 0.7053, 0.9177], ["O", 0.5568, 0.7339, 0.2514], ["O", 0.1705, 0.1654, 0.7712], ["O", 0.1993, 0.4761, 0.3205], ["Si", 0.4261, 0.3588, 0.938], ["O", 0.2221, 0.747, 0.46], ["O", 0.3882, 0.1411, 0.7572], ["O", 0.8978, 0.2373, 0.9225], ["O", 0.3126, 0.125, 0.4926], ["O", 0.8671, 0.1704, 0.1835], ["O", 0.3646, 0.4215, 0.1947], ["P", 0.3663, 0.6503, 0.7191], ["Si", 0.2875, 0.2338, 0.7724], ["Si", 0.5597, 0.2561, 0.5168], ["P", 0.8579, 0.5171, 0.2988], ["P", 0.1786, 0.9513, 0.257], ["O", 0.0391, 0.005, 0.9342], ["O", 0.4143, 0.5285, 0.6885], ["O", 0.5029, 0.0915, 0.1465], ["O", 0.1424, 0.5053, 0.0531], ["O", 0.9163, 0.7364, 0.1811], ["P", 0.4371, 0.0331, 0.8164], ["O", 0.0428, 0.7596, 0.5799], ["Si", 0.8278, 0.6607, 0.1109], ["O", 0.8616, 0.9925, 0.0595], ["O", 0.0944, 0.58, 0.4967], ["O", 0.9621, 0.6859, 0.7839], ["O", 0.1929, 0.293, 0.2082], ["Si", 0.8592, 0.9871, 0.7195], ["O", 0.0671, 0.8847, 0.2357], ["O", 0.8492, 0.6583, 0.594], ["O", 0.2851, 0.6637, 0.0284], ["Si", 0.8013, 0.3536, 0.4608], ["O", 0.9694, 0.0613, 0.702], ["Si", 0.0909, 0.1121, 0.6739], ["Si", 0.372, 0.4223, 0.6121], ["O", 0.4727, 0.2727, 0.0314], ["O", 0.5734, 0.1498, 0.5989], ["O", 0.2858, 0.4761, 0.5229], ["O", 0.2941, 0.1494, 0.0682], ["Si", 0.2334, 0.1633, 0.1875], ["Si", 0.0369, 0.7517, 0.2394], ["O", 0.7473, 0.0298, 0.658], ["O", 0.5276, 0.3545, 0.8413], ["O", 0.8362, 0.9928, 0.8556], ["O", 0.1393, 0.0678, 0.206], ["O", 0.4476, 0.065, 0.9421], ["Si", 0.1699, 0.4756, 0.4549], ["O", 0.3444, 0.9171, 0.5432], ["O", 0.5577, 0.9226, 0.5958], ["O", 0.2981, 0.3265, 0.6747], ["O", 0.817, 0.605, 0.3921], ["O", 0.3108, 0.3188, 0.3777], ["O", 0.9174, 0.83, 0.9489], ["O", 0.7065, 0.0293, 0.1847], ["O", 0.0815, 0.1799, 0.395], ["O", 0.7139, 0.3604, 0.9557], ["O", 0.3778, 0.9295, 0.7911], ["O", 0.0933, 0.6957, 0.9642], ["P", 0.0352, 0.2552, 0.479], ["Si", 0.4014, 0.6219, 0.9702], ["Si", 0.4533, 0.8412, 0.5616], ["O", 0.7115, 0.7238, 0.0888], ["O", 0.4829, 0.3574, 0.5661], ["O", 0.3141, 0.3034, 0.886], ["O", 0.5458, 0.9371, 0.3041], ["O", 0.726, 0.1531, 0.0193], ["O", 0.0598, 0.2242, 0.6027], ["P", 0.9264, 0.9609, 0.9472], ["Si", 0.5759, 0.9856, 0.1801], ["Si", 0.3657, 0.1939, 0.3898], ["O", 0.4112, 0.4873, 0.9688], ["O", 0.157, 0.0191, 0.6015], ["O", 0.9033, 0.2661, 0.4757], ["O", 0.7993, 0.4045, 0.3328], ["O", 0.8797, 0.8595, 0.6823], ["O", 0.5022, 0.6746, 0.0421], ["O", 0.2446, 0.6582, 0.7108], ["O", 0.2796, 0.9034, 0.2069], ["O", 0.4369, 0.7347, 0.6462], ["O", 0.8839, 0.6256, 0.9916], ["O", 0.1338, 0.6852, 0.17], ["Si", 0.6119, 0.0325, 0.6531], ["P", 0.1618, 0.6256, 0.0548], ["P", 0.7771, 0.2411, 0.9333], ["Si", 0.4277, 0.1458, 0.0492], ["O", 0.6989, 0.8165, 0.3903], ["O", 0.9796, 0.5142, 0.2867], ["O", 0.4149, 0.6673, 0.8415], ["O", 0.6987, 0.4387, 0.7484], ["O", 0.4896, 0.7882, 0.4394], ["O", 0.6542, 0.5948, 0.5318], ["P", 0.2732, 0.3827, 0.2655], ["P", 0.5825, 0.8168, 0.3525], ["O", 0.0278, 0.7283, 0.3736], ["O", 0.5646, 0.8839, 0.0916], ["P", 0.1076, 0.7087, 0.4772], ["O", 0.7019, 0.2299, 0.8203], ["Si", 0.935, 0.7391, 0.6616], ["Si", 0.2497, 0.0037, 0.5041], ["O", 0.8254, 0.4619, 0.5409], ["O", 0.7946, 0.5522, 0.1894], ["O", 0.4988, 0.2094, 0.4046], ["O", 0.3326, 0.1336, 0.2756]]}, "structure_after_r2scan": {"lattice_angstrom": [[11.712, -0.037, -0.182], [-0.037, 12.031, -0.182], [-0.182, -0.182, 11.915]], "sites_fractional": [["O", 0.6961, 0.2843, 0.4848], ["P", 0.8071, 0.0899, 0.1297], ["P", 0.6676, 0.3576, 0.8461], ["P", 0.7615, 0.5868, 0.5062], ["Si", 0.5823, 0.7628, 0.1197], ["O", 0.187, 0.9669, 0.3839], ["O", 0.1007, 0.3676, 0.5106], ["O", 0.5683, 0.044, 0.7828], ["Si", 0.9534, 0.6994, 0.9116], ["O", 0.5631, 0.7459, 0.2538], ["O", 0.1678, 0.1882, 0.7527], ["O", 0.1813, 0.4582, 0.3261], ["Si", 0.4302, 0.3627, 0.9466], ["O", 0.2249, 0.7416, 0.4652], ["O", 0.3873, 0.1458, 0.7543], ["O", 0.9148, 0.2373, 0.9448], ["O", 0.3179, 0.1264, 0.4908], ["O", 0.8929, 0.1564, 0.1903], ["O", 0.3444, 0.4285, 0.1921], ["P", 0.3737, 0.6511, 0.7159], ["Si", 0.2927, 0.2448, 0.7659], ["Si", 0.5676, 0.2523, 0.5153], ["P", 0.8364, 0.5144, 0.2884], ["P", 0.1801, 0.9434, 0.2532], ["O", 0.0364, 0.9901, 0.9595], ["O", 0.4326, 0.5351, 0.6855], ["O", 0.5038, 0.0992, 0.1521], ["O", 0.1311, 0.5001, 0.0346], ["O", 0.917, 0.7223, 0.1763], ["P", 0.4403, 0.0438, 0.8175], ["O", 0.0414, 0.7537, 0.5783], ["Si", 0.8207, 0.6554, 0.1015], ["O", 0.8461, 0.9799, 0.0645], ["O", 0.0968, 0.5737, 0.4988], ["O", 0.9532, 0.6811, 0.7767], ["O", 0.1857, 0.2823, 0.2037], ["Si", 0.8633, 0.9854, 0.7261], ["O", 0.0688, 0.8715, 0.234], ["O", 0.8394, 0.6653, 0.5802], ["O", 0.278, 0.6576, 0.0176], ["Si", 0.7975, 0.3587, 0.4447], ["O", 0.9796, 0.054, 0.7209], ["Si", 0.0843, 0.1165, 0.667], ["Si", 0.3885, 0.4269, 0.6088], ["O", 0.4664, 0.2824, 0.0474], ["O", 0.5768, 0.1508, 0.5995], ["O", 0.301, 0.4786, 0.5175], ["O", 0.2909, 0.1434, 0.0652], ["Si", 0.2269, 0.1538, 0.1827], ["Si", 0.0402, 0.7395, 0.2373], ["O", 0.7532, 0.0335, 0.6614], ["O", 0.537, 0.3467, 0.8576], ["O", 0.8351, 0.9903, 0.8606], ["O", 0.1359, 0.0545, 0.1989], ["O", 0.4579, 0.0841, 0.9415], ["Si", 0.1747, 0.469, 0.4626], ["O", 0.3414, 0.9208, 0.5484], ["O", 0.5595, 0.9247, 0.6002], ["O", 0.314, 0.3358, 0.6728], ["O", 0.7957, 0.6072, 0.3781], ["O", 0.317, 0.3165, 0.3705], ["O", 0.9025, 0.8217, 0.9462], ["O", 0.71, 0.0431, 0.2001], ["O", 0.0969, 0.1875, 0.3936], ["O", 0.7289, 0.3613, 0.972], ["O", 0.3787, 0.9394, 0.7972], ["O", 0.0817, 0.6941, 0.965], ["P", 0.0371, 0.2573, 0.4739], ["Si", 0.4008, 0.6252, 0.9677], ["Si", 0.4516, 0.8445, 0.5631], ["O", 0.7095, 0.7296, 0.0852], ["O", 0.4981, 0.3589, 0.5637], ["O", 0.3171, 0.3095, 0.8852], ["O", 0.5475, 0.9471, 0.3109], ["O", 0.736, 0.1574, 0.0324], ["O", 0.0161, 0.2055, 0.5891], ["P", 0.9194, 0.9505, 0.9566], ["Si", 0.578, 0.9958, 0.1891], ["Si", 0.3666, 0.1916, 0.3865], ["O", 0.4215, 0.4931, 0.9698], ["O", 0.1539, 0.0278, 0.5934], ["O", 0.9136, 0.29, 0.4359], ["O", 0.7666, 0.4081, 0.3202], ["O", 0.881, 0.8593, 0.6826], ["O", 0.4946, 0.6875, 0.0468], ["O", 0.2495, 0.6493, 0.7028], ["O", 0.2834, 0.8963, 0.2061], ["O", 0.4392, 0.7402, 0.6474], ["O", 0.87, 0.6185, 0.9799], ["O", 0.1362, 0.671, 0.1679], ["Si", 0.6155, 0.0366, 0.6554], ["P", 0.1551, 0.6184, 0.0463], ["P", 0.792, 0.2424, 0.9502], ["Si", 0.4273, 0.1532, 0.0541], ["O", 0.7, 0.8293, 0.4059], ["O", 0.9598, 0.5011, 0.2884], ["O", 0.4184, 0.6707, 0.8415], ["O", 0.7049, 0.4371, 0.7659], ["O", 0.4857, 0.7967, 0.4375], ["O", 0.6398, 0.5949, 0.5229], ["P", 0.2629, 0.3762, 0.2636], ["P", 0.5838, 0.8281, 0.3586], ["O", 0.0304, 0.7154, 0.3703], ["O", 0.5694, 0.8944, 0.0977], ["P", 0.1093, 0.7008, 0.4785], ["O", 0.7173, 0.231, 0.8332], ["Si", 0.9305, 0.7384, 0.6562], ["Si", 0.2505, 0.008, 0.5017], ["O", 0.8175, 0.4689, 0.5267], ["O", 0.7802, 0.5486, 0.1743], ["O", 0.5029, 0.2053, 0.4017], ["O", 0.3283, 0.1273, 0.2734]]}, "run_times": ["r²SCAN and HSE06 on the channel's crystal in our DFT code (4 atoms): 11 s on 16 vCPUs (Intel Xeon).", "melt, quench and vibrations of the glass with PET-MAD, 6 runs (112 atoms): 1,747 to 2,928 s each on 4 vCPUs (AMD EPYC).", "r²SCAN relaxation of the glass in our DFT code, 6 runs (112 atoms): 203 to 771 s each on 16 vCPUs (AMD EPYC, Intel Xeon).", "levels of the glass in our DFT code, once with HSE06 and twice with dielectric-dependent PBE0, 6 runs (112 atoms): 220 to 717 s each on 16 vCPUs (AMD EPYC, Intel Xeon).", "melt and quench of the insulator on the channel with PET-MAD, 10 runs (289 atoms): 1,293 to 3,683 s each on 16 vCPUs (AMD EPYC).", "r²SCAN relaxation of the stack in our DFT code, 10 runs (379 atoms): 334 to 2,213 s each on 16 vCPUs (AMD EPYC, Intel Xeon)."]}